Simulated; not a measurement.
{"formula": "La2AgSn", "space_group": "Fm-3m", "property": "optical response and colour of a metal", "method": {"name": "r²SCAN", "program": "dft", "known_error": "In our tests on 21 metals, its reflectance near 633 nm missed the measured one by 4 percentage points in the median, but by 19 to 28 in copper, TiN and AuAl₂, and in an earlier test by 38 in VN."}, "notes": ["The spectrum is that of independent particles, without local fields or spin–orbit coupling. The free electrons' damping isn't calculated, but taken as 0.1 eV. The transitions between bands are smeared by 0.1 eV, and their lifetimes, which would smooth peaks and dips, are left out.", "A reflectance is a flat surface's at normal incidence, and the colour is that of its mirror reflection in daylight. They and ε are means over polarisations. The film is free-standing and has that mean ε, and the sunlight is AM1.5G. The sphere is far smaller than the wavelength, and a value for a range is a mean over photon energy. The dip is the lowest clear local minimum from 390 to 750 nm, and its place is only rough.", "r²SCAN puts the filled d bands of Ag too high, so any transitions from them begin too low, in a true metal by some tenths of an eV. These are the figures of the magnetic order that is given, and can change much with that order. The plasma energy and colour can be far off if the moments are false. r²SCAN misplaces the f levels of La, so the transitions from or to them are unreliable.", "The lowest plasmon is taken as the first energy at which ε₁ rises through zero with an ε₂ under 2, or under 5 if that zero is sharp. The strongest peak of energy loss can lie far higher. Over 8 eV ε₁ often grazes zero, so the plasmon can be many eV wide, and another zero could have counted. Its energy hasn't been tested against measurement."], "caution": "The crystal's structure or ground state is in some doubt; see the notes after the results.", "structure": {"cell": {"a": 7.796}, "sites": [["La", "8c", 0.25, 0.25, 0.25], ["Ag", "4a", 0, 0, 0], ["Sn", "4b", 0.5, 0.5, 0.5]], "relaxed_in": "r²SCAN", "starting_structure": "a calculated one from the Materials Project"}, "values": {"unscreened_plasma_energy_of_free_electrons_eV": 2.4, "lowest_plasmon_eV": 11.42, "interband_onset_eV": null, "reflectance_percent": {"450 nm": 53, "550 nm": 50, "633 nm": 51, "650 nm": 52}, "permittivity_at_633_nm": {"ε1": 1.5, "ε2": 19}, "dip_in_reflectance": {"wavelength_nm": 550, "reflectance_percent": 50}, "interband_ε2": {"0.5 eV": 52, "0.75 eV": 34, "1 eV": 17, "1.25 eV": 22, "1.5 eV": 26, "2 eV": 19, "3 eV": 12, "5 eV": 8.3}, "colour_CIELAB": {"L*": 77, "a*": -1, "b*": -2, "C*": 2}, "sunlight_absorbed_by_an_opaque_piece_percent": 46, "daylight_through_a_10_nm_film_percent": 24, "absorption_of_a_small_sphere_in_water_um2_per_um3": {"400 to 700 nm": 17, "700 to 1350 nm": 5.1}, "mean_interband_ε2_from_800_to_2500_nm": 28}, "ground_state": {"method": "r²SCAN", "program": "dft", "energy_above_hull_meV_per_atom": 56, "magnetic_order": "ferromagnetic"}, "notes_on_the_results": {"notes": ["The mean ε₁ first rises through zero at 0.25 eV, but with an ε₂ of 93 that is too damped to count as a plasmon. The lowest zero that is sharp, or has little loss, is the plasmon at 11.42 eV.", "Up to 8 eV, the mean ε₂ of the transitions between bands has local peaks of 27 at 1.6 eV, 9.6 at 4.9 eV and 6.9 at 6.1 eV. It is already over 1 at 0.3 eV, the lowest energy that is looked at, so no onset is given. A clear window, in which it stays under 1 just above the plasmon, is looked for only where the plasmon lies under 5 eV.", "Between 0.5 and 5 eV, a small sphere of it in water absorbs with its most prominent peak at 4.16 eV, where its cross-section for each volume is 62 μm² per μm³ and ε is −0.91 + 6.1i. The sphere's plasmon needs ε₁ near −3.5 and a small ε₂.", "The remaining notes are on the crystal's structure and ground state.", "DFT often gives a metal weak moments that the real one lacks, so this one's may not be real."]}, "run_times": {"this_property": ["r²SCAN single point with independent-particle optics (4 atoms, 12×12×12 k-mesh, 86 bands, k·p interpolation between the k-points, spin-polarised): 85 s on 4 vCPUs (AMD EPYC)."]}}